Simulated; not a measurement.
{"property": "core-level binding energies and their shifts (XPS)", "surface": "bare Cu(111)", "species": "tBuCOOH (pivalic acid), adsorbed whole. 1 of its O is bonded to 1 Cu of the surface.", "structure_from": "r²SCAN+rVV10 in our DFT code relaxed it, after a search with a learned potential. It's the lowest structure found in which the adsorbate stays whole, and its reactions, which may lead lower, weren't searched for. In that functional it lies at -0.83 eV from the clean slab and the free adsorbate.", "series": ["Core levels after adsorption of the carboxylic acids, RCOOH, on bare Cu(111), changing the group R", "Core levels after adsorption of tBuCOOH on the close-packed faces of bare metals, changing the metal", "Core levels after adsorption of tBuCOOH on the metals, nitrides and oxides that meet in selective deposition, changing the surface"], "slab": "The slab was cut from the bulk crystal, with 4 atomic layers. The lowest 2 are held at the bulk's places. Here its cell has 64 Cu, 5 C, 2 O and 10 H in all, on 0.88 nm², which makes 1.14 of the added species per nm².", "definition": "A binding energy is the energy that takes one electron out of that atom's core shell, with the other electrons relaxed and the nuclei held, as in the main line of an X-ray photoelectron spectrum (XPS). It counts from the Fermi level. For a shift from a gas, the clean face's work function is added. A shift is this line less the other, so that a positive one is a higher binding energy. Its initial-state part is the change in the depth of the shell's Kohn–Sham level without a hole, and its final-state part is the rest, which is negative where the hole is better screened. Satellites, multiplets and vibrations are left out.", "method": "Plane-wave PAW DFT in VASP 6.6.1, in r²SCAN, RPBE and PBEsol, all on that one structure, with a cutoff of 450 eV, real-space projectors, Gaussian smearing of 0.15 eV, a shifted 4×4 mesh, and the Coulomb kernel cut off across the vacuum. The PAW files are Cu, C, O and H. Each energy is the difference of two self-consistent total energies, with and without the hole (ΔSCF). The hole is spherical and has no spin, and the rest of the core is frozen. The runs have no spin. The electron goes to the Fermi level. Our own classical correction, for a charge and its mirror image with the calculated dipole, takes out the repulsion of the hole's periodic images. Charges are Bader's, from critic2, and count the hole's own. They're only a rough guide to a shift, since a hole makes its atom's basin swell, and the border between two atoms of one element moves easily. So a species' gain of Bader electrons overstates what the hole draws from the slab, most of all where its atom is bonded to the surface. A bond here is a distance within about 0.4 Å of the sum of two covalent radii.", "scale": "The calculation gives only differences, so each functional is made to match one measured line of each element, which no shift depends on: O 1s at 539.9 eV in H2O gas (as given by Ozaki et al., 2016); C 1s at 290.84 eV in CH4 gas (as given by Wang and Chong, 2025); Cu 2p3/2 at 932.7 eV from the Fermi level in copper (as given by the X-Ray Data Booklet).", "known_errors": "Our lab check was on faces of metals, clean and with atoms or small molecules. r²SCAN missed 19 measured shifts of the substrate's own top atoms by 0.07 eV on average, or 20% of their mean size (RPBE by 0.06 eV and PBEsol by 0.06 eV), and by 0.1 at most, and had the right sign in 15 of the 15 of 0.2 eV or more. It missed 34 binding energies by 0.20 eV on average, or 0.05% (RPBE by 0.26 eV and PBEsol by 0.27 eV), and by 0.7 at most. In a change of those from one species or surface to another it missed by 0.29 eV, or 23% of the changes' mean size. That met our own marks. It had no case like this one, with such a species on this sort of substrate, so these values' errors may be larger. On the molecules by which we chose the PAW files, r²SCAN's shifts differed on average from those of all-electron PySCF, whose whole core relaxes, by 0.03 eV for O (2%; 8 molecules; 0.05 eV in the final-state part alone), 0.05 eV for C (1%; 10 molecules; 0.03 eV in the final-state part alone) and 0.09 eV for Cu (16%; 3 molecules; 0.10 eV in the final-state part alone). In tests on Al, Cu or Ru, a line moved by 0.02 eV on average and 0.07 at most with the holes twice as far apart, at the same coverage (6 holes, in PBEsol); by 0.01 eV on average and 0.02 at most with a finer k-mesh (6 holes, in PBEsol); by 0.04 eV on average and 0.14 at most with a cutoff of 600 eV and exact projectors (6 holes, in r²SCAN). At the top of a tall species the holes' distance moved one by 0.11 eV. No thicker slab of a metal was tested. No shift of a surface species from a free molecule was checked against measurements, and such a one also has the error of the face's vacuum level. The lines are for this coverage, and include the field of the species in the other cells. In three PBEsol tests outside metals, a quarter of the coverage moved a line by 0.14 to 0.37 eV, or 14 to 27% of the species' change to the vacuum level. A line also depends on its structure: bonds 0.02 Å shorter moved one molecule's Hf 4f by 0.22 eV.", "substrate": {"about": "Its own lines are of a hole in a supercell of 64 atoms of the bulk crystal, at the slab's calculated lattice. The scales' crystals have lattices of their own, so even a pure metal's line can differ a little from the one that sets its scale.", "binding_energy_eV": {"Cu 2p3/2": {"r²SCAN": 932.8, "RPBE": 932.81, "PBEsol": 932.81}}, "clean_face's_work_function_eV": {"r²SCAN": 4.85, "RPBE": 4.61, "PBEsol": 4.92}, "work_function_with_the_species_in_r²SCAN_eV": 3.86}, "lines": [{"line": "O 1s", "atom": "O1", "which_is": "O in tBuCOOH, bonded to C, and to Cu of the surface", "atoms_like_it_with_itself": 1, "bond_lengths_ang": {"C": [1.23], "surface Cu": [2.07]}, "height_over_the_clean_face's_outermost_heavy_atom_ang": 2.1, "binding_energy_eV": {"r²SCAN": 532.12, "RPBE": 532.0, "PBEsol": 532.08}, "shifts": [{"from": "free tBuCOOH's O bonded to C", "eV": {"r²SCAN": -0.87, "RPBE": -1.12, "PBEsol": -0.91}, "initial-state_part_in_r²SCAN_eV": 1.83, "final-state_part_in_r²SCAN_eV": -2.7}], "in_r²SCAN": {"bader_charge_without_and_with_the_hole_e": [-1.22, -0.75], "species'_gain_of_bader_electrons_with_the_hole": 0.57, "correction_for_the_hole's_images_already_included_eV": -0.02}}, {"line": "C 1s", "atom": "C2", "which_is": "C in tBuCOOH, bonded to 2 O and C", "atoms_like_it_with_itself": 1, "bond_lengths_ang": {"O": [1.23, 1.32], "C": [1.51]}, "height_over_the_clean_face's_outermost_heavy_atom_ang": 3.0, "binding_energy_eV": {"r²SCAN": 287.57, "RPBE": 287.35, "PBEsol": 287.47}, "shifts": [{"from": "free tBuCOOH's C bonded to 2 O and C", "eV": {"r²SCAN": -2.16, "RPBE": -2.34, "PBEsol": -2.12}, "initial-state_part_in_r²SCAN_eV": 1.52, "final-state_part_in_r²SCAN_eV": -3.68}], "in_r²SCAN": {"bader_charge_without_and_with_the_hole_e": [1.55, 0.37], "species'_gain_of_bader_electrons_with_the_hole": 0.91, "correction_for_the_hole's_images_already_included_eV": 0.0}}, {"line": "O 1s", "atom": "O3", "which_is": "O in tBuCOOH, bonded to H and C", "atoms_like_it_with_itself": 1, "bond_lengths_ang": {"H": [0.99], "C": [1.32]}, "height_over_the_clean_face's_outermost_heavy_atom_ang": 3.0, "binding_energy_eV": {"r²SCAN": 533.53, "RPBE": 533.44, "PBEsol": 533.42}, "shifts": [{"from": "free tBuCOOH's O bonded to H and C", "eV": {"r²SCAN": -1.44, "RPBE": -1.63, "PBEsol": -1.49}, "initial-state_part_in_r²SCAN_eV": 1.27, "final-state_part_in_r²SCAN_eV": -2.71}], "in_r²SCAN": {"bader_charge_without_and_with_the_hole_e": [-1.21, -0.82], "species'_gain_of_bader_electrons_with_the_hole": 0.57, "correction_for_the_hole's_images_already_included_eV": -0.05}}, {"line": "C 1s", "atom": "C4", "which_is": "C in tBuCOOH, bonded to 3 H and C", "atoms_like_it_with_itself": 3, "bond_lengths_ang": {"H": [1.09, 1.09, 1.09], "C": [1.54]}, "height_over_the_clean_face's_outermost_heavy_atom_ang": 3.8, "doubt": "With a hole in every cell the work function is under 2 eV, so the species probably draws too many electrons. In one such test, putting the holes twice as far apart cut those by 30%, and the line by 0.11 eV.", "binding_energy_eV": {"r²SCAN": 285.09, "RPBE": 285.16, "PBEsol": 284.99}, "shifts": [{"from": "free tBuCOOH's C bonded to 3 H and C", "eV": {"r²SCAN": -0.74, "RPBE": -0.86, "PBEsol": -0.79}, "initial-state_part_in_r²SCAN_eV": 0.9, "final-state_part_in_r²SCAN_eV": -1.64}], "in_r²SCAN": {"bader_charge_without_and_with_the_hole_e": [-0.04, -1.1], "species'_gain_of_bader_electrons_with_the_hole": 0.35, "range_of_the_like_atoms'_initial-state_shifts_from_this_one_eV": [-0.2, 0.03], "correction_for_the_hole's_images_already_included_eV": -0.25}}, {"line": "C 1s", "atom": "C5", "which_is": "C in tBuCOOH, bonded to 4 C", "atoms_like_it_with_itself": 1, "bond_lengths_ang": {"C": [1.51, 1.53, 1.53, 1.54]}, "height_over_the_clean_face's_outermost_heavy_atom_ang": 4.1, "doubt": "With a hole in every cell the work function is under 2 eV, so the species probably draws too many electrons. In one such test, putting the holes twice as far apart cut those by 30%, and the line by 0.11 eV. The hole draws much of an electron from the slab, although it lies over 4 Å above the surface. That state may be weak in a spectrum, whose main line would then lie higher.", "binding_energy_eV": {"r²SCAN": 285.99, "RPBE": 286.04, "PBEsol": 285.97}, "shifts": [{"from": "free tBuCOOH's C bonded to 4 C", "eV": {"r²SCAN": -0.45, "RPBE": -0.58, "PBEsol": -0.52}, "initial-state_part_in_r²SCAN_eV": 1.04, "final-state_part_in_r²SCAN_eV": -1.49}], "in_r²SCAN": {"bader_charge_without_and_with_the_hole_e": [0.1, -1.0], "species'_gain_of_bader_electrons_with_the_hole": 0.4, "correction_for_the_hole's_images_already_included_eV": -0.31}}, {"line": "Cu 2p3/2", "atom": "Cu6", "which_is": "surface Cu bonded to 9 Cu, and to O of the species", "atoms_like_it_with_itself": 1, "bond_lengths_ang": {"Cu": "2.52 to 2.56", "species O": [2.07]}, "height_over_the_clean_face's_outermost_heavy_atom_ang": 0.1, "binding_energy_eV": {"r²SCAN": 932.46, "RPBE": 932.47, "PBEsol": 932.47}, "shifts": [{"from": "the substrate's own line", "eV": {"r²SCAN": -0.34, "RPBE": -0.34, "PBEsol": -0.34}, "initial-state_part_in_r²SCAN_eV": -0.31, "final-state_part_in_r²SCAN_eV": -0.03}], "in_r²SCAN": {"bader_charge_without_and_with_the_hole_e": [0.17, 0.67], "correction_for_the_hole's_images_already_included_eV": 0.0}}], "agreement_of_the_functionals": {"shifts_whose_sign_they_agree_on": 6, "shifts_whose_sign_they_disagree_on": 0, "their_mean_span": "0.15 eV, or 15% of the shifts' mean size"}, "clean_face's_top_atoms'_binding_energies_in_r²SCAN_eV": ["Cu bonded to 9 Cu, 0.0 Å deep: 932.48", "Cu bonded to 12 Cu, 2.0 Å deep: 932.77"], "structure": {"about": "In Å, with z along the outward normal. The atoms with lines are numbered, and the rest of the species and the slab's nearest atoms follow.", "cell_ang": [[10.07, 0.0, 0.0], [-5.035, 8.721, 0.0], [0.0, 0.0, 23.0]], "atoms": ["O1 0.00 0.00 0.00", "C2 -0.39 0.76 0.89", "O3 -0.15 2.06 0.88", "C4 -2.67 0.83 1.73", "C5 -1.26 0.29 2.03", "Cu6 0.32 0.32 -2.02", "C -1.28 -1.24 2.06", "C -0.75 0.86 3.36", "H -3.04 0.45 0.78", "H -2.69 1.92 1.71", "H -3.35 0.48 2.52", "H -1.92 -1.57 2.88", "H -1.67 -1.65 1.13", "H -0.28 -1.65 2.22", "H -0.74 1.95 3.35", "H -1.40 0.52 4.17", "H 0.27 0.51 3.57", "H 0.30 2.30 0.04", "Cu 1.57 2.51 -2.14", "Cu -0.96 2.52 -2.15", "Cu 2.85 0.31 -2.13", "Cu 1.56 1.02 -4.13", "Cu -0.93 1.02 -4.13", "Cu 1.59 -1.89 -2.14", "Cu 0.32 -1.14 -4.13", "Cu -2.24 0.31 -2.15", "Cu -0.97 -1.89 -2.14", "Cu 0.31 4.67 -2.11", "Cu -4.73 0.31 -2.12", "Cu -3.47 2.49 -2.12"]}, "run_times": ["the ground state of a slab in VASP, in PBEsol and then RPBE and then r²SCAN (81 atoms): 1,747 s on 16 vCPUs (AMD EPYC).", "a core hole of a slab in VASP, in PBEsol and then RPBE and then r²SCAN, 6 runs (81 atoms): 2,034 to 12,578 s each on 16 vCPUs (AMD EPYC, Intel Xeon)."]}